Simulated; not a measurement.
{"property": "core-level binding energies and their shifts (XPS)", "surface": "α-cristobalite SiO₂(101) with 4.9 single silanols per nm²", "species": "What this step leaves on the surface.", "step": "β-hydride elimination, on α-cristobalite SiO₂(101) with 4.9 single silanols per nm²: first Hf(NEt₂)₄ binds at O–H and loses NEt₂ as HNEt₂; and in this step the grafted group's NEt₂ gives a hydrogen to the central atom and leaves", "equation": "O–Hf(NEt₂)₃* → O–HfH(NEt₂)₂* + EtN=CHMe", "notation": "A star marks what is bound to the surface. The atoms before a grafted atom count the surface's hydrogens that its ligands have taken, and it may be bonded to more. NEt₂ is diethylamido.", "molecules": ["Hf(NEt₂)₄, tetrakis(diethylamido)hafnium"], "structure_from": "r²SCAN+rVV10 in our DFT code relaxed it, after a search with a learned potential. Nothing here shows that the step occurs, and the product may have lower forms.", "series": ["Core levels after a step on α-cristobalite SiO₂(101) with 4.9 single silanols per nm²: first M(NEt₂)₄ binds at O–H and loses NEt₂ as HNEt₂; and in this step the grafted group's NEt₂ gives a hydrogen to the central atom and leaves, changing the central atom M", "Core levels after a step on α-cristobalite SiO₂(101) with 4.9 single silanols per nm²: first HfL₄ binds at O–H and loses L as HL; and in this step the grafted group's L gives a hydrogen to the central atom and leaves, changing the ligand L"], "slab": "The slab was cut from the bulk crystal, with two sheets of tetrahedra. Its lowest layers are held at the bulk's places, and their cut bonds are capped with H. Its top was annealed with the learned potential PET-MAD-S 1.6, and r²SCAN+rVV10 then chose among several forms. Here its cell has 64 O, 32 Si, 36 H, Hf, 8 C and 2 N in all, on 1.63 nm², which makes 0.61 of the added species per nm².", "definition": "A binding energy is the energy that takes one electron out of that atom's core shell, with the other electrons relaxed and the nuclei held, as in the main line of an X-ray photoelectron spectrum (XPS). It counts from the clean face's vacuum level, with the substrate's own lines held where they are on the clean face, as spectra are aligned in practice. A measured spectrum counts from the sample's Fermi level, and so lies several eV lower, so it's the distances between the lines here, the substrate's included, that compare with one. A shift is this line less the other, so that a positive one is a higher binding energy. Its initial-state part is the change in the depth of the shell's Kohn–Sham level without a hole, and its final-state part is the rest, which is negative where the hole is better screened. Satellites, multiplets and vibrations are left out.", "method": "Plane-wave PAW DFT in VASP 6.6.1, in r²SCAN, HSE06 and PBEsol, all on that one structure, with a cutoff of 450 eV, real-space projectors, Gaussian smearing of 0.05 eV, the Γ point, and the Coulomb kernel cut off across the vacuum. The PAW files are O, Si_GW, H, Hf_sv_GW, C and N_GW. Each energy is the difference of two self-consistent total energies, with and without the hole (ΔSCF). The hole is spherical and has no spin, and the rest of the core is frozen. The runs have no spin. The electron leaves the slab. Our own classical correction turns the thin slab, with a hole in every cell, into a thick solid with one hole. It treats the hole as a charge in a layered dielectric (after Komsa and Pasquarello, Phys. Rev. Lett. 110, 095505, 2013), whose permittivity is the slab's own answer to a field in r²SCAN. With a hole the bands' fillings are held, with few or no empty bands, so VASP's warnings of too few bands and of their order are expected. The energy is minimised until a step gains under 3 meV, or for at most 16 steps (twice, if those still gain over 30), in PBEsol from the ground state's orbitals, and then in each other functional from the last one's. That aims at the state which grows out of the ground state, though where the hole pulls an empty level down, electrons can drift into it. Charges are Bader's, from critic2, and count the hole's own. They're only a rough guide to a shift, since a hole makes its atom's basin swell, and the border between two atoms of one element moves easily. So a species' gain of Bader electrons overstates what the hole draws from the slab, most of all where its atom is bonded to the surface. A bond here is a distance within about 0.4 Å of the sum of two covalent radii.", "scale": "The calculation gives only differences, so each functional is made to match one measured line of each element, which no shift depends on: Hf 4f7/2 at 14.2 eV from the Fermi level in hafnium (as given by the X-Ray Data Booklet), with HSE06 made to match r²SCAN on HfCl4 gas instead; N 1s at 405.52 eV in NH3 gas (as given by Jana and Herbert, 2023); C 1s at 290.84 eV in CH4 gas (as given by Wang and Chong, 2025); O 1s at 539.9 eV in H2O gas (as given by Ozaki et al., 2016); Si 2p3/2 at 107.1 eV in SiH4 gas (our estimate from the 107.3 eV that Ozaki et al., 2016 give for Si 2p, which we take for the doublet's centre). ", "known_errors": "Our lab check was on OH, water and small molecules on oxides, half of them on TiO₂. r²SCAN missed 14 measured shifts between two lines of one element in one sample by 0.30 eV on average, or 11% of their mean size (HSE06 by 0.31 eV and PBEsol by 0.29 eV), and by 1.1 at most, and had the right sign in 14 of the 14 of 0.2 eV or more. It missed 4 distances between lines of unlike elements by 0.34 eV on average, or 0.16% (HSE06 by 0.26 eV and PBEsol by 0.53 eV), and by 0.5 at most. That met our own marks. It had no case like this one, with such a species on this sort of substrate, so these values' errors may be larger. A transition metal's own line in a compound is less sure: r²SCAN missed 6 measured shifts of Ti, Cr, Fe and Co between gases by 0.45 eV on average, or 18% (HSE06 by 0.30 eV). The scale of Hf is set in a metallic crystal, and carries over to other materials less well. On such scales r²SCAN's binding energies of gases were off from measurements by -0.1 to +0.1 eV for Sn, -1.2 to -0.3 eV for Ti, -1.1 to -0.3 eV for Cr, +0.3 to +0.4 eV for Fe and +0.2 to +0.9 eV for Co (at most 0.3%), and no other element was tested. A distance between such a line and another element's has that error too, and shifts between like compounds should be surer. On the molecules by which we chose the PAW files, r²SCAN's shifts differed on average from those of all-electron PySCF, whose whole core relaxes, by 0.04 eV for Hf (2%; 3 molecules; 0.25 eV in the final-state part alone), 0.04 eV for N (1%; 8 molecules; 0.02 eV in the final-state part alone), 0.05 eV for C (1%; 10 molecules; 0.03 eV in the final-state part alone), 0.03 eV for O (2%; 8 molecules; 0.05 eV in the final-state part alone) and 0.18 eV for Si (7%; 6 molecules; 0.11 eV in the final-state part alone). In tests on a few insulators and semiconductors, a line moved by 0.03 eV on average and 0.16 at most with the holes twice as far apart, at the same coverage (21 holes, in PBEsol); by 0.03 eV on average and 0.10 at most with a thicker slab (9 holes, in PBEsol); by 0.01 eV on average and 0.08 at most with a finer k-mesh (15 holes, in PBEsol); by 0.03 eV on average and 0.13 at most with a cutoff of 600 eV and exact projectors (9 holes, in r²SCAN). Between our thin slabs of one compound, the distance of the substrate's own lines from each other varies by up to about 0.4 eV (0.7 in SrTiO₃). No shift of a surface species from a free molecule was checked against measurements, and such a one also has the error of the face's vacuum level. The lines are for this coverage, and include the field of the species in the other cells. In three PBEsol tests outside metals, a quarter of the coverage moved a line by 0.14 to 0.37 eV, or 14 to 27% of the species' change to the vacuum level. A line also depends on its structure: bonds 0.02 Å shorter moved one molecule's Hf 4f by 0.22 eV.", "doubts_on_the_structure": ["Each line's atom is described by its bonds in the structure that was used."], "substrate": {"about": "Its own lines are of a hole on one atom near the clean slab's middle, which is only 4 Å under its outermost atoms, moved by their initial-state shifts to the mean of that element's atoms there.", "binding_energy_eV": {"Si 2p3/2": {"r²SCAN": 108.64, "HSE06": 108.69, "PBEsol": 108.4}, "O 1s": {"r²SCAN": 537.97, "HSE06": 537.95, "PBEsol": 537.94}}, "electronic_permittivity_in_the_slab's_middle_in_r²SCAN": 2.2, "change_of_the_vacuum_level_from_the_clean_face's_in_r²SCAN_eV": -0.36}, "lines": [{"line": "Hf 4f7/2", "atom": "Hf1", "which_is": "Hf in C8H21HfN2, bonded to H and 2 N, and to 2 O of the surface", "atoms_like_it_with_itself": 1, "bond_lengths_ang": {"H": [1.89], "N": [2.01, 2.02], "surface O": [1.96, 2.49]}, "height_over_the_clean_face's_outermost_heavy_atom_ang": 1.3, "binding_energy_eV": {"r²SCAN": 20.87, "HSE06": 20.85, "PBEsol": 20.58}, "shifts": [{"from": "free Hf(NEt2)4's Hf bonded to 4 N", "eV": {"r²SCAN": 0.82, "HSE06": 0.81, "PBEsol": 0.81}, "initial-state_part_in_r²SCAN_eV": 1.16, "final-state_part_in_r²SCAN_eV": -0.34}], "in_r²SCAN": {"bader_charge_without_and_with_the_hole_e": [2.35, 2.34], "species'_gain_of_bader_electrons_with_the_hole": 0.23, "correction_for_the_hole's_images_already_included_eV": 2.26}}, {"line": "N 1s", "atom": "N2", "which_is": "N in C8H21HfN2, bonded to 2 C and Hf", "atoms_like_it_with_itself": 2, "bond_lengths_ang": {"C": [1.46, 1.46], "Hf": [2.01]}, "height_over_the_clean_face's_outermost_heavy_atom_ang": 2.6, "binding_energy_eV": {"r²SCAN": 402.65, "HSE06": 402.69, "PBEsol": 402.85}, "shifts": [{"from": "free Hf(NEt2)4's N bonded to 2 C and Hf", "eV": {"r²SCAN": 0.1, "HSE06": 0.08, "PBEsol": 0.11}, "initial-state_part_in_r²SCAN_eV": 0.57, "final-state_part_in_r²SCAN_eV": -0.47}], "in_r²SCAN": {"bader_charge_without_and_with_the_hole_e": [-1.27, -1.2], "species'_gain_of_bader_electrons_with_the_hole": 0.12, "range_of_the_like_atoms'_initial-state_shifts_from_this_one_eV": [0.0, 0.11], "correction_for_the_hole's_images_already_included_eV": 2.3}}, {"line": "C 1s", "atom": "C3", "which_is": "C in C8H21HfN2, bonded to 2 H, N and C", "atoms_like_it_with_itself": 3, "bond_lengths_ang": {"H": [1.1, 1.1], "N": [1.46], "C": [1.53]}, "height_over_the_clean_face's_outermost_heavy_atom_ang": 2.0, "binding_energy_eV": {"r²SCAN": 290.56, "HSE06": 290.59, "PBEsol": 290.57}, "shifts": [{"from": "free Hf(NEt2)4's C bonded to 2 H, N and C (the mean of 8 such atoms, at 290.67 eV in r²SCAN, which lie from 290.57 to 290.90)", "eV": {"r²SCAN": -0.11, "HSE06": -0.12, "PBEsol": -0.11}, "initial-state_part_in_r²SCAN_eV": 0.37, "final-state_part_in_r²SCAN_eV": -0.48}], "in_r²SCAN": {"bader_charge_without_and_with_the_hole_e": [0.39, -0.73], "species'_gain_of_bader_electrons_with_the_hole": 0.08, "range_of_the_like_atoms'_initial-state_shifts_from_this_one_eV": [-0.02, 0.12], "correction_for_the_hole's_images_already_included_eV": 2.27}}, {"line": "C 1s", "atom": "C4", "which_is": "C in C8H21HfN2, bonded to 2 H, N and C", "atoms_like_it_with_itself": 1, "bond_lengths_ang": {"H": [1.1, 1.11], "N": [1.45], "C": [1.53]}, "height_over_the_clean_face's_outermost_heavy_atom_ang": 3.2, "binding_energy_eV": {"r²SCAN": 291.21, "HSE06": 291.24, "PBEsol": 291.21}, "shifts": [{"from": "free Hf(NEt2)4's C bonded to 2 H, N and C (the mean of 8 such atoms, at 290.67 eV in r²SCAN, which lie from 290.57 to 290.90)", "eV": {"r²SCAN": 0.54, "HSE06": 0.53, "PBEsol": 0.53}, "initial-state_part_in_r²SCAN_eV": 0.93, "final-state_part_in_r²SCAN_eV": -0.39}], "in_r²SCAN": {"bader_charge_without_and_with_the_hole_e": [0.39, -0.73], "species'_gain_of_bader_electrons_with_the_hole": 0.1, "correction_for_the_hole's_images_already_included_eV": 2.34}}, {"line": "C 1s", "atom": "C5", "which_is": "C in C8H21HfN2, bonded to 3 H and C", "atoms_like_it_with_itself": 4, "bond_lengths_ang": {"H": [1.09, 1.09, 1.09], "C": [1.53]}, "height_over_the_clean_face's_outermost_heavy_atom_ang": 4.9, "binding_energy_eV": {"r²SCAN": 290.01, "HSE06": 290.02, "PBEsol": 290.03}, "shifts": [{"from": "free Hf(NEt2)4's C bonded to 3 H and C", "eV": {"r²SCAN": 0.03, "HSE06": 0.02, "PBEsol": 0.05}, "initial-state_part_in_r²SCAN_eV": 0.35, "final-state_part_in_r²SCAN_eV": -0.32}], "in_r²SCAN": {"bader_charge_without_and_with_the_hole_e": [-0.01, -1.09], "species'_gain_of_bader_electrons_with_the_hole": 0.09, "range_of_the_like_atoms'_initial-state_shifts_from_this_one_eV": [-0.13, 0.33], "correction_for_the_hole's_images_already_included_eV": 2.49}}, {"line": "O 1s", "atom": "O6", "which_is": "surface O bonded to H and Si, and to Hf of the species", "atoms_like_it_with_itself": 1, "bond_lengths_ang": {"H": [0.97], "Si": [1.65], "species Hf": [2.49]}, "height_over_the_clean_face's_outermost_heavy_atom_ang": 0.0, "binding_energy_eV": {"r²SCAN": 538.85, "HSE06": 538.86, "PBEsol": 538.74}, "shifts": [{"from": "the substrate's own line", "eV": {"r²SCAN": 0.88, "HSE06": 0.91, "PBEsol": 0.8}, "initial-state_part_in_r²SCAN_eV": 0.82, "final-state_part_in_r²SCAN_eV": 0.06}], "in_r²SCAN": {"bader_charge_without_and_with_the_hole_e": [-1.48, -0.91], "correction_for_the_hole's_images_already_included_eV": 2.14}}, {"line": "O 1s", "atom": "O7", "which_is": "surface O bonded to Si, and to Hf of the species", "atoms_like_it_with_itself": 1, "bond_lengths_ang": {"Si": [1.59], "species Hf": [1.96]}, "height_over_the_clean_face's_outermost_heavy_atom_ang": -0.3, "binding_energy_eV": {"r²SCAN": 536.49, "HSE06": 536.46, "PBEsol": 536.52}, "shifts": [{"from": "the substrate's own line", "eV": {"r²SCAN": -1.49, "HSE06": -1.49, "PBEsol": -1.42}, "initial-state_part_in_r²SCAN_eV": -0.81, "final-state_part_in_r²SCAN_eV": -0.68}], "in_r²SCAN": {"bader_charge_without_and_with_the_hole_e": [-1.48, -0.84], "correction_for_the_hole's_images_already_included_eV": 2.14}}], "agreement_of_the_functionals": {"shifts_whose_sign_they_agree_on": 5, "shifts_whose_sign_they_disagree_on": 0, "other_shifts_within_0.1_eV_of_zero_in_one_or_more": 2, "their_mean_span": "0.04 eV, or 8% of the shifts' mean size"}, "clean_face's_top_atoms'_binding_energies_in_r²SCAN_eV": ["O bonded to H and Si, 0.3 Å deep: 538.52", "O bonded to 2 Si, 1.3 Å deep: 538.13", "O bonded to 2 Si, 1.9 Å deep: 538.04", "O bonded to 2 Si, 2.9 Å deep: 537.98"], "structure": {"about": "In Å, with z along the outward normal. The atoms with lines are numbered, and the rest of the species and the slab's nearest atoms follow.", "cell_ang": [[12.857, 0.0, 0.0], [-2.052, 12.692, 0.0], [0.0, 0.0, 25.0]], "atoms": ["Hf1 0.00 0.00 0.00", "N2 -1.58 0.09 1.24", "C3 -2.83 0.63 0.70", "C4 2.02 -0.59 1.90", "C5 -1.50 0.86 3.60", "O6 2.14 0.00 -1.29", "O7 -0.98 -0.45 -1.64", "H 0.38 1.85 0.01", "C -3.86 -0.44 0.37", "C -1.66 -0.31 2.64", "H -3.45 -1.14 -0.37", "H -4.15 -1.02 1.25", "H -4.77 0.01 -0.05", "H -3.26 1.36 1.40", "H -2.60 1.19 -0.21", "H -0.88 -1.04 2.83", "H -2.62 -0.81 2.83", "H -2.27 1.62 3.44", "H -1.58 0.53 4.64", "H -0.53 1.34 3.47", "C -0.10 -3.34 0.41", "C 0.99 -2.75 1.29", "N 1.12 -1.33 1.04", "C 3.50 -0.92 1.72", "H -1.07 -2.88 0.62", "H -0.20 -4.42 0.58", "H 0.14 -3.19 -0.64", "H 0.76 -2.92 2.35", "H 1.94 -3.27 1.09", "H 1.74 -0.73 2.96", "H 1.88 0.49 1.70", "H 4.11 -0.33 2.41", "H 3.84 -0.70 0.71", "H 3.69 -1.98 1.92", "H 2.49 -0.87 -1.05", "Si -1.25 -1.02 -3.11", "H -0.73 2.75 -0.73", "Si 2.53 0.68 -2.74", "H -3.84 2.77 -1.24", "O -1.45 3.20 -1.22", "O 1.23 1.54 -3.11", "O -0.76 0.09 -4.20", "O -0.40 -2.39 -3.31", "O 2.77 -0.49 -3.83", "O -2.79 -1.43 -3.39", "O 3.83 1.63 -2.62", "O 2.71 -3.49 -1.63", "H 3.62 -3.50 -1.30", "O -5.31 -1.58 -2.64", "O -4.74 2.81 -1.59", "O -1.58 -4.72 -2.64", "O 0.94 -4.57 -3.33", "Si -0.53 -3.96 -3.61", "O -4.13 0.77 -3.19", "Si -4.26 -0.80 -3.59", "Si 0.03 1.50 -4.20", "Si 2.49 -4.16 -3.10"]}, "run_times": ["the ground state of a slab in VASP, in PBEsol and then r²SCAN and then HSE06, with its answer to a field (143 atoms): 2,341 s on 16 vCPUs (AMD EPYC).", "a core hole of a slab in VASP, in PBEsol and then r²SCAN and then HSE06, 7 runs (143 atoms): 828 to 1,586 s each on 16 vCPUs (AMD EPYC, Intel Xeon)."]}